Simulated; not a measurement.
{"material": "amorphous SiO₂/largely crystalline HfO₂ with an oxide layer of 75% Nb and 25% Dy", "family": "dipole layers between amorphous silica and largely crystalline hafnia", "design": {"dopant": "Dy", "codopant": "Nb", "share": 75}, "added_cations_1e14_per_cm2": {"Dy": 1.81, "Nb": 5.44}, "method": "Learned potentials made this structure. NEP89 quenched the two films, and PET-MAD relaxed them, and then, with every mass set to 25 u, melted the middle of the stack at 5000 K, held it at 3200 K for 4.5 ps, cooled it to 1400 K in 9 ps and then to 100 K, and relaxed it. r²SCAN in our DFT code at 500 eV (PAW, Γ point, dipole correction) then relaxed it for up to 12 steps, towards 0.12 eV/Å. Atoms tagged 0 stayed where the potentials put them, and those tagged 2 moved as one body. The undoped stacks' and crystalline oxides' values were calculated beforehand in our DFT code, with the same PAW files. A threshold shift is the vacuum step of a blank, which is the same stack with a layer of HfO₂, less this stack's. The learned potential is poor for open 4f shells, so it melted Y in place of Dy, and only the DFT relaxation tells the two apart. There Dy is trivalent, with its 4f electrons held in the core, so their levels are left out of the gap.", "check_against_measurements": "This method missed its check: for six elements, differences between mean shifts were 0.32 V off, where 0.25 was allowed and predicting no change gives 0.44. That supports a large change's direction, and not its size. The other quantities are unchecked. Measured with Dy alone, in other stacks: about −0.25 V from a 1 nm cap, of which an unknown share reached the interface (Van Elshocht et al., Journal of Vacuum Science and Technology B 27, 209, 2009). No measured shift was compared for Nb.", "limits": "There is no silicon channel, gate metal or fixed charge, and the layer was put at the interface by hand. The potentials have no explicit long-range electrostatics. PET-MAD's energies favour large dipoles more than r²SCAN's do, so it probably exaggerates differences between layers. The slab's free faces can set its gap. The melt's height is fixed by an assumed volume for each oxide, which the added thickness mostly repeats.", "note": "This is one small glass. Its step scatters from glass to glass by 0.6 to 1.2 V, depending on the layer, so only the mean of many is a prediction. A state's shares are as our DFT code divides it among the atoms, and another division would give other shares.", "caution": "Some of these results are doubtful; see the notes after them.", "zero_of_the_shifts": "The blank only adds HfO₂ to HfO₂, which should shift nothing, yet its vacuum step lies 0.26 ± 0.05 V from that of the stack with no layer, for an unknown cause. So the zero of these shifts is unsure by about that much, and those from the blank were mostly more negative than the measured ones. This layer's mean shift is negative from the blank and positive from the stack with no layer, so the calculation doesn't show which way it moves a threshold.", "threshold_shift_of_all_cells_V": {"mean": -0.151, "standard_error": 0.07, "cells": 128, "mean_from_the_stack_with_no_layer": 0.113}, "r2SCAN": {"vacuum_step_hafnia_less_silica_eV": -0.814, "slab_gap_eV": 3.362, "highest_filled_state_shares": {"Si": 0.0, "O": 0.97, "Hf": 0.03, "Nb": 0.0, "Dy": 0.0}, "lowest_empty_state_shares": {"Si": 0.0, "O": 0.34, "Hf": 0.05, "Nb": 0.6, "Dy": 0.01}, "threshold_shift_V": -1.278, "largest_force_left_eV_per_angstrom": 0.092, "dopants": {"Dy": {"effective_coordination_number": 5.35, "oxygen_bond_angstrom": 2.25, "share_of_its_oxygens_on_Si": 0.25, "share_of_its_oxygens_on_Hf": 0.42}, "Nb": {"effective_coordination_number": 4.41, "oxygen_bond_angstrom": 1.908, "share_of_its_oxygens_on_Si": 0.11, "share_of_its_oxygens_on_Hf": 0.7}}, "Si_O_Si_bridges": 46, "oxygens_on_one_Si": 4, "O_O_bonds": 0}, "structure_from_the_learned_potentials": {"cell_angstrom": [10.5, 10.5, 30.0], "elements": "Si O Si Si Si O O O O Si O O Si O O O O O Si O O Si O O Si Si O Si O Si O O O O Si O O Si O Si O O O Si Si O Si Si Si O Si O O O Si O O O O O O O O Si O O O O O Si O O O Hf Hf Hf Hf Hf Hf O Hf O Hf O O O O O Hf Hf O O O O Hf O O O Hf O O O O O Hf O O O O Hf Hf Hf Hf O O O O O O O O Hf O Hf O O O Hf O O O O Hf O O O O Hf O Hf O O Hf O O Nb Nb Nb O O O O O O O O Nb O O Nb O O Dy O O O Nb Dy O O", "tags": "11110110001110111110001100100110001001000111100100111100011001000011011112122121111121212221122221111212121121221211221111211221112211222222122211111111111111111111111111", "positions_angstrom": [[8.247, 8.644, 11.584], [8.568, 10.136, 12.145], [6.349, 7.498, 13.525], [2.26, 7.26, 9.776], [8.864, 7.868, 6.569], [10.134, 1.804, 11.919], [1.547, 5.97, 10.516], [5.533, 2.681, 6.907], [7.373, 4.471, 6.267], [2.384, 2.802, 9.122], [3.087, 9.962, 12.868], [9.313, 3.916, 10.56], [4.871, 5.046, 12.057], [10.433, 10.126, 8.797], [4.662, 10.073, 10.758], [8.607, 1.136, 9.97], [9.359, 7.929, 10.608], [3.244, 1.696, 9.933], [8.113, 7.435, 9.605], [9.747, 3.645, 5.618], [7.304, 3.575, 8.711], [9.928, 2.061, 5.998], [5.758, 6.192, 12.789], [0.543, 9.003, 13.083], [4.35, 5.27, 9.026], [6.373, 3.944, 7.417], [2.33, 8.282, 11.058], [0.784, 9.171, 7.785], [3.167, 4.187, 8.907], [1.707, 5.342, 12.028], [1.218, 3.803, 11.999], [6.188, 0.344, 5.888], [8.029, 0.079, 7.733], [1.421, 7.861, 8.471], [0.13, 3.099, 11.076], [2.064, 2.247, 7.659], [4.922, 0.519, 8.24], [5.95, 2.166, 12.06], [10.311, 8.581, 6.648], [8.949, 4.845, 6.399], [3.718, 6.763, 9.106], [2.657, 7.601, 13.712], [7.908, 7.883, 12.996], [8.529, 4.498, 9.272], [4.647, 0.888, 9.801], [1.906, 10.106, 7.102], [2.13, 1.106, 6.526], [8.697, 1.172, 11.577], [5.07, 1.144, 6.74], [5.334, 5.141, 7.758], [4.628, 10.036, 12.4], [5.479, 8.801, 13.05], [5.722, 1.915, 10.466], [7.849, 5.872, 9.792], [7.746, 10.481, 6.127], [3.649, 1.097, 5.942], [9.071, 6.394, 5.894], [5.108, 5.052, 10.45], [5.385, 3.588, 12.566], [9.815, 1.931, 7.627], [0.899, 1.515, 5.527], [5.264, 0.952, 12.899], [9.45, 4.824, 7.956], [9.256, 0.728, 8.566], [8.181, 7.773, 8.054], [7.981, 8.925, 5.688], [3.295, 5.286, 12.392], [7.558, 2.06, 12.277], [8.751, 1.072, 5.41], [2.042, 8.722, 12.639], [7.054, 8.374, 10.478], [0.907, 2.794, 9.722], [1.928, 8.982, 20.924], [7.109, 9.172, 24.16], [3.688, 5.762, 20.271], [8.859, 6.588, 23.062], [5.356, 1.336, 23.059], [3.607, 1.912, 20.141], [5.357, 6.585, 23.063], [5.345, 1.099, 20.934], [7.139, 0.301, 20.202], [2.687, 2.473, 15.861], [0.092, 1.855, 19.751], [9.028, 6.768, 20.953], [1.856, 10.466, 24.53], [2.316, 2.31, 18.528], [0.112, 5.179, 22.582], [10.051, 0.536, 15.352], [0.108, 9.174, 24.161], [1.857, 6.586, 23.066], [0.104, 10.428, 22.577], [0.399, 10.308, 19.351], [10.064, 3.689, 20.202], [3.606, 10.423, 22.575], [0.108, 3.922, 24.163], [7.109, 2.449, 22.771], [1.855, 2.772, 24.587], [1.786, 7.816, 17.014], [7.741, 6.054, 16.463], [1.808, 1.679, 20.962], [8.94, 1.161, 20.821], [8.859, 8.023, 24.588], [4.29, 8.461, 16.013], [5.357, 10.464, 24.532], [7.322, 7.424, 19.767], [0.109, 7.704, 22.771], [9.518, 4.91, 16.605], [10.128, 2.117, 17.768], [8.856, 10.465, 24.536], [4.046, 8.947, 20.788], [8.859, 1.336, 23.061], [3.608, 9.172, 24.16], [10.393, 8.976, 20.785], [1.857, 8.026, 24.59], [5.996, 9.063, 20.225], [6.96, 2.37, 19.067], [7.11, 10.422, 22.576], [3.607, 7.698, 22.774], [8.724, 6.567, 18.303], [8.445, 9.125, 20.149], [3.539, 10.418, 19.32], [6.459, 1.618, 17.218], [0.107, 2.456, 22.768], [1.964, 9.074, 18.676], [4.27, 5.197, 18.422], [7.108, 7.699, 22.772], [8.854, 5.214, 24.533], [0.114, 6.598, 17.416], [1.16, 5.237, 18.546], [1.855, 6.112, 21.008], [5.358, 2.772, 24.585], [3.604, 5.171, 22.58], [0.054, 5.52, 20.328], [6.875, 10.402, 18.103], [7.105, 5.173, 22.577], [3.607, 2.449, 22.772], [5.356, 5.214, 24.535], [3.606, 3.921, 24.163], [8.859, 2.773, 24.589], [1.855, 1.338, 23.058], [5.17, 6.882, 20.98], [5.358, 8.023, 24.586], [7.108, 3.92, 24.161], [1.857, 5.215, 24.542], [6.629, 7.668, 17.723], [6.057, 9.07, 16.549], [3.212, 1.237, 17.046], [10.134, 5.228, 14.667], [4.46, 3.755, 20.364], [1.287, 5.726, 15.793], [9.548, 7.375, 15.759], [3.424, 7.707, 19.329], [4.707, 2.459, 17.927], [6.863, 5.358, 19.775], [10.402, 3.374, 14.62], [2.029, 10.363, 17.052], [5.941, 4.097, 18.904], [4.963, 0.399, 16.443], [0.629, 5.924, 13.114], [9.679, 2.176, 15.982], [6.5, 7.32, 15.14], [7.832, 2.212, 15.911], [2.651, 4.343, 17.133], [7.343, 9.736, 15.483], [3.848, 5.689, 15.743], [8.325, 5.435, 14.476], [2.949, 7.209, 15.533], [9.418, 9.15, 14.495], [0.394, 7.698, 19.226], [6.62, 4.492, 17.161]]}, "structure_after_r2SCAN": {"cell_angstrom": [10.5, 10.5, 30.0], "elements": "Si O Si Si Si O O O O Si O O Si O O O O O Si O O Si O O Si Si O Si O Si O O O O Si O O Si O Si O O O Si Si O Si Si Si O Si O O O Si O O O O O O O O Si O O O O O Si O O O Hf Hf Hf Hf Hf Hf O Hf O Hf O O O O O Hf Hf O O O O Hf O O O Hf O O O O O Hf O O O O Hf Hf Hf Hf O O O O O O O O Hf O Hf O O O Hf O O O O Hf O O O O Hf O Hf O O Hf O O Nb Nb Nb O O O O O O O O Nb O O Nb O O Dy O O O Nb Dy O O", "tags": "11110110001110111110001100100110001001000111100100111100011001000011011112122121111121212221122221111212121121221211221111211221112211222222122211111111111111111111111111", "positions_angstrom": [[8.237, 8.723, 11.517], [8.539, 10.224, 12.073], [6.376, 7.616, 13.477], [2.29, 7.303, 9.742], [8.864, 7.868, 6.569], [10.13, 1.88, 11.938], [1.571, 6.038, 10.483], [5.533, 2.681, 6.907], [7.373, 4.471, 6.267], [2.384, 2.802, 9.122], [3.094, 10.167, 12.724], [9.328, 3.959, 10.547], [4.898, 5.14, 12.047], [10.433, 10.126, 8.797], [4.771, 10.135, 10.73], [8.62, 1.208, 9.944], [9.349, 7.97, 10.575], [3.243, 1.692, 9.924], [8.1, 7.446, 9.598], [9.747, 3.645, 5.618], [7.304, 3.575, 8.711], [9.928, 2.061, 5.998], [5.787, 6.3, 12.752], [0.563, 9.212, 12.838], [4.35, 5.27, 9.026], [6.373, 3.944, 7.417], [2.396, 8.408, 10.931], [0.784, 9.171, 7.785], [3.167, 4.187, 8.907], [1.741, 5.445, 11.997], [1.219, 3.918, 11.986], [6.188, 0.344, 5.888], [8.029, 0.079, 7.733], [1.421, 7.861, 8.471], [0.147, 3.165, 11.089], [2.064, 2.247, 7.659], [4.922, 0.519, 8.24], [5.957, 2.275, 12.03], [10.311, 8.581, 6.648], [8.949, 4.845, 6.399], [3.718, 6.763, 9.106], [2.708, 7.824, 13.538], [7.914, 7.988, 12.93], [8.521, 4.514, 9.267], [4.674, 0.942, 9.787], [1.906, 10.106, 7.102], [2.13, 1.106, 6.526], [8.697, 1.27, 11.544], [5.07, 1.144, 6.74], [5.334, 5.141, 7.758], [4.663, 10.147, 12.361], [5.47, 8.897, 13.015], [5.706, 2.025, 10.437], [7.836, 5.885, 9.791], [7.746, 10.481, 6.127], [3.649, 1.097, 5.942], [9.071, 6.394, 5.894], [5.128, 5.089, 10.44], [5.402, 3.685, 12.57], [9.815, 1.931, 7.627], [0.899, 1.515, 5.527], [5.304, 1.051, 12.869], [9.45, 4.824, 7.956], [9.256, 0.728, 8.566], [8.181, 7.773, 8.054], [7.981, 8.925, 5.688], [3.324, 5.384, 12.369], [7.567, 2.176, 12.224], [8.751, 1.072, 5.41], [2.07, 8.917, 12.469], [7.041, 8.416, 10.429], [0.923, 2.796, 9.752], [2.223, 9.431, 20.686], [7.45, 9.624, 23.924], [4.012, 6.207, 20.033], [9.2, 7.04, 22.826], [5.697, 1.788, 22.823], [3.942, 2.339, 19.891], [5.698, 7.037, 22.827], [5.658, 1.539, 20.7], [7.466, 0.734, 19.985], [2.995, 2.887, 15.669], [0.465, 2.315, 19.499], [9.286, 7.153, 20.736], [2.196, 10.918, 24.294], [2.513, 2.755, 18.332], [0.453, 5.631, 22.346], [10.284, 0.718, 15.182], [0.449, 9.626, 23.925], [2.198, 7.038, 22.83], [0.445, 10.88, 22.341], [0.712, 10.753, 19.108], [10.396, 4.121, 19.983], [3.946, 10.875, 22.339], [0.449, 4.374, 23.927], [7.45, 2.901, 22.535], [2.196, 3.224, 24.351], [1.901, 8.269, 16.782], [7.844, 6.353, 16.385], [2.149, 2.107, 20.738], [9.307, 1.552, 20.589], [9.2, 8.475, 24.352], [4.404, 8.846, 15.849], [5.698, 10.916, 24.296], [7.558, 7.858, 19.611], [0.45, 8.156, 22.535], [9.667, 5.305, 16.536], [10.381, 2.479, 17.536], [9.196, 10.917, 24.3], [4.32, 9.419, 20.554], [9.2, 1.788, 22.825], [3.949, 9.624, 23.924], [10.668, 9.516, 20.565], [2.198, 8.478, 24.354], [6.281, 9.531, 20.062], [7.28, 2.741, 18.863], [7.45, 10.874, 22.34], [3.948, 8.15, 22.538], [8.902, 7.104, 18.077], [8.733, 9.539, 19.888], [3.815, 10.847, 19.07], [6.696, 1.989, 17.031], [0.448, 2.908, 22.532], [2.224, 9.472, 18.445], [4.484, 5.517, 18.206], [7.449, 8.151, 22.536], [9.195, 5.666, 24.297], [0.282, 7.034, 17.253], [1.369, 5.69, 18.342], [2.193, 6.544, 20.776], [5.698, 3.224, 24.349], [3.945, 5.623, 22.344], [0.365, 5.965, 20.162], [7.136, 10.783, 17.88], [7.446, 5.625, 22.341], [3.948, 2.901, 22.536], [5.696, 5.666, 24.299], [3.947, 4.373, 23.927], [9.2, 3.225, 24.353], [2.196, 1.79, 22.822], [5.533, 7.293, 20.726], [5.699, 8.475, 24.35], [7.449, 4.372, 23.925], [2.198, 5.667, 24.306], [6.72, 8.04, 17.609], [6.179, 9.4, 16.386], [3.459, 1.637, 16.866], [10.198, 5.569, 14.61], [4.804, 4.187, 20.2], [1.453, 6.105, 15.652], [9.711, 7.624, 15.491], [3.729, 8.142, 19.096], [4.939, 2.732, 17.912], [7.15, 5.754, 19.472], [10.601, 3.703, 14.561], [2.272, 10.782, 16.83], [6.205, 4.432, 18.749], [5.198, 0.803, 16.246], [0.687, 6.132, 13.015], [9.92, 2.385, 15.767], [6.552, 7.519, 15.086], [8.076, 2.433, 15.677], [2.808, 4.733, 16.943], [7.451, 9.944, 15.243], [4.01, 6.068, 15.565], [8.386, 5.652, 14.405], [3.063, 7.551, 15.359], [9.502, 9.412, 14.313], [0.643, 8.133, 19.054], [6.775, 4.714, 16.927]]}, "notes_on_the_results": {"known_limit": "Where our DFT code holds a lanthanide's 4f shell in the core, it uses pslibrary's PAW files with an added f projector. That projector was set by agreement with VASP, so a repeat in VASP isn't wholly independent. "}, "run_times": ["melt and quench of 2 cells with the learned potential PET-MAD, 64 runs (170 atoms): 2,602 to 6,623 s each on 4 vCPUs (AMD EPYC, Intel Xeon).", "r²SCAN relaxation in our DFT code, 128 runs (170 atoms): 112 to 731 s each on 16 vCPUs (AMD EPYC, Intel Xeon).", "HSE06 single point in our DFT code, 4 runs (170 atoms): 587 to 910 s each on 16 vCPUs (AMD EPYC, Intel Xeon)."]}